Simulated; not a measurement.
{"formula": "ZrW2", "space_group": "Fd-3m", "property": "surface energy and work function", "of": {"face": "(1 1 1)", "termination": "half a plane of W, with Zr at 0.55 Å beneath it as cut"}, "method": {"name": "r²SCAN on a slab", "program": "dft", "known_error": "In our r²SCAN tests, work functions were 0.2 eV too low on average and up to 0.7 (37 faces of 16 crystals), and five elements' mean surface energies within 21% of measurement; compounds' are untested."}, "notes": ["The surface stress is rough: in our test on one face of a metal, it went from 0.8 to 1.9 N/m with the mesh and the thickness.", "The cut leaves half of one plane on each side, and a face that ends in a whole plane can have very different values.", "The cut breaks 35.7 Zr–W (3.16 Å), 11.9 W–W (2.70 Å) and 11.9 Zr–Zr (3.30 Å) bonds per nm², for the two new faces together.", "The slab is bare and stoichiometric. A learned potential (PET-OMat) chose its cut and starting positions, from which r²SCAN relaxed it. A reconstruction may have been missed, and no other thickness was tried.", "The values leave out spin–orbit coupling."], "caution": "The crystal's structure or ground state is in some doubt; see the notes after the results.", "structure": {"origin_choice": 2, "cell": {"a": 7.632}, "sites": [["Zr", "8a", 0.125, 0.125, 0.125], ["W", "16d", 0.5, 0.5, 0.5]], "relaxed_in": "r²SCAN", "starting_structure": "a measured one from the Crystallography Open Database", "slab": {"atoms": 48, "thickness_A": 17.6, "surface_cell": {"a": 5.4, "b": 9.35, "gamma": 90.0}}}, "values": {"surface_energy_J_per_m2": 3.26, "work_function_eV": 3.0, "tensile_surface_stress_averaged_over_directions_N_per_m": 2.0, "outer_atoms_move_out_from_slab_middle_A": {"W": -0.26}}, "ground_state": {"method": "r²SCAN", "program": "dft", "energy_above_hull_meV_per_atom": 0, "magnetic_order": "none"}, "notes_on_the_results": {"notes": ["Another cut of this face gives 3.25 J/m², as the mean of its two sides.", "The remaining notes are on the crystal's structure and ground state.", "Learned potentials relaxed some other structures of this formula and put them higher, and DFT didn't calculate them, so one may still be lower."]}, "run_times": {"this_property": ["The learned potential PET-OMat, first guess at the structure, which DFT may not use (6 atoms): 8 s on 4 vCPUs (Intel Xeon).", "The learned potential PET-OMat, screening and relaxations of candidate slabs, 4 runs (at most 112 atoms): from 29 s (1 face) to 2.5 min (7 faces) on 16 vCPUs, summing to 4.9 min.", "r²SCAN relaxation in a fixed cell, 5 runs (cell with vacuum): from 37 s (24 atoms, 49 k-points, 7 steps) to 3.0 min (60 atoms, 20 k-points, 6 steps) on 16 vCPUs (AMD EPYC), summing to 7.0 min.", "r²SCAN relaxation in a fixed cell (30 atoms, 35 k-points, cell with vacuum, 6 steps): 5 s on one H100 GPU.", "r²SCAN single point, 7 runs: from 30 s (24 atoms, 121 k-points, cell with vacuum) to 4.3 min (60 atoms, 48 k-points, cell with vacuum) on 16 vCPUs (AMD EPYC), summing to 9.8 min.", "r²SCAN single point, 5 runs: from 27 s (6 atoms, 1,815 k-points) to 3.7 min (12 atoms, 990 k-points) on 4 vCPUs, summing to 9.2 min.", "Together these used 6.4 vCPU-hours and 5 s of an H100.", "These runs were for 6 cuts of its faces together."]}}